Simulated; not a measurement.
{"formula": "WMoO6", "space_group": "Amm2", "property": "point defect", "of": {"defect": "Mo vacancy"}, "method": {"name": "HSE06 supercell at one k-point, with the atoms held where r²SCAN left them after a search in PBEsol, and corrected for its size", "program": "VASP 6.6.1, with our DFT code for the band gap and the permittivities, and pydefect 0.10.1 for the correction", "known_error": "This sort of defect wasn't checked systematically, but donors' levels deeper than 0.1 eV were 0.3 eV from measured ones on average, and anion vacancies' 0.5 eV."}, "notes": ["Charges from +2 to −6 were calculated, in a supercell of 64 atoms whose images lie 10.7 Å apart. There, at one mean-value k-point, away from Γ, VASP relaxed 51 defect structures with PBEsol, and then, with r²SCAN, the best at each charge that the defect held. A relaxation stops, often at its first step in the second functional, once it is predicted to gain under 4 meV more in the first or 8 meV in the second, and that gain is counted. One that runs out of steps may have up to 50 meV left. The size correction (after Kumagai and Oba) uses a static permittivity of 9 to 176 by axis.", "Each charge's spin was chosen at a k-point that splits degenerate levels, and in PBEsol unless another came close there, so a higher one may be the true one. Only the nearest neighbours are listed, so longer bonds may be left out.", "In such a compound of Mo and W, HSE06's gap may be too wide as well as too narrow, and the levels' depths err with it.", "The remaining notes are on the crystal's structure and ground state.", "The gap in r²SCAN is typically 20 to 30% too narrow, by our tests."], "caution": "Some of these results are doubtful; see the notes after them.", "values": {"host_band_gap_eV": 2.73, "stable_charges": null, "transition_levels": [{"charges": "+1/-2", "above_valence_band_eV": null, "below_conduction_band_eV": null}, {"charges": "-2/-6", "above_valence_band_eV": null, "below_conduction_band_eV": null}]}, "structure": {"cell": {"a": 7.364, "b": 5.512, "c": 5.559}, "sites": [["W", "2a", 0, 0, 0], ["Mo", "2b", 0.5, 0, 0.1482], ["O", "4c", 0.2509, 0, 0.0693], ["O", "4d", 0, 0.2455, 0.7965], ["O", "4e", 0.5, 0.2443, 0.3425]], "relaxed_in": "r²SCAN", "starting_structure": "a calculated one from the Materials Project"}, "ground_state": {"method": "r²SCAN", "program": "our DFT code", "energy_above_hull_meV_per_atom": 7, "magnetic_order": "none"}, "notes_on_the_results": {"notes": ["From another starting structure this defect rearranged the whole cell, so a lower form exists, its energies are upper limits, and its levels may be wrong.", "VASP then ran HSE06 on eight of the defect's structures and on the perfect cell, with the atoms held. Those are the states that were stable in r²SCAN or might become so, and the hybrid hasn't tested any other charge. The valence-band top is the perfect cell's highest level, moved by r²SCAN's step from its k-point to the true top, and the gap of 2.7 eV is HSE06's by our DFT code. These values leave out spin–orbit coupling, which narrows the ground state's gap by 0.07 eV.", "The study in r²SCAN has these doubts. The closed shell at a charge of 0 came out unstable beside a stable open one, from whose structure it wasn't started. So a lower form or spin of it may have been missed, and its energy and levels aren't settled. That charge may be the lowest in mid-gap, so the energy there isn't settled. The hybrid ran only on its structures, so a level beside a charge of 0 isn't settled here either.", "As the Fermi level rises through the gap, the defect's charge seems to go from +1 to −2, then −6. (+1/−2) isn't settled, and came out 1.43 eV above the valence-band top and 1.30 eV below the conduction-band bottom. It takes more than one electron at once (negative U), and there the charge 0 lies 0.58 eV higher and −1 lies 0.07 eV higher. (−2/−6) isn't settled: at a charge of −3, its hole might trap itself in so polar a crystal, and no distortion that would trap it was calculated. The charge of −2 may not be stable at all, since the state at a charge of −3 may lie lower.", "Counting from the valence-band top, the study from r²SCAN's energies, in the same gap, has (+2/+1) at 0.13 eV; (+1/−1) at 1.48 eV; (−1/−2) at 1.49 eV; (−2/−6) unsettled at 2.48 eV. Not all of that study's levels are settled.", "At a charge of −6, its 4 nearest O (at first 1.73 to 1.89 Å away) move by up to 0.4 Å outwards. At a charge of −2, with two unpaired electrons and 97% of the atoms' spin on two O, its 4 nearest O (at first 1.73 to 1.89 Å away) move by up to 0.2 Å outwards and 0.5 Å inwards, and two O have formed a bond of 1.21 Å. At a charge of +1, with one unpaired electron and 71% of the atoms' spin on two O, one O atom nearby moves 2.0 Å, into the empty site, and then has 1 O at 1.24 Å, while one other O atom moves 1.5 Å, and 4 atoms have between them formed 2 O–O bonds of 1.24 to 1.28 Å.", "At a charge of −6, HSE06 leaves a force of 1.8 eV/Å, net of any in the perfect cell, on an atom, so that state might gain up to some tenths of an eV by relaxing.", "At a charge of −4 or above, the vacancy's holes can bond the anions around it in many ways. So further starting structures brought those anions together, or moved one towards the empty site. The most promising new structures, if any, were also relaxed in r²SCAN, and count where it finds them clearly lower. A still lower one isn't ruled out. At a charge of −6 the correction for the cell's size is 2.0 eV. It takes the charge as a point, and hasn't been tested here at so high a charge, so what rests on that state is less sure than usual.", "These further numbers aren't settled. By HSE06's own states, at +2, +1, 0, −1, −2, −4, −5 and −6, (−2/−6) lies 0.19 eV below the conduction-band bottom.", "Another form of this crystal is 4 meV per atom lower, so this one may be unstable to a distortion that this supercell can't hold."]}, "run_times": {"this_property": ["Our DFT code, r²SCAN single point (8 atoms, 72 k-points): 5 s on 4 vCPUs (AMD EPYC).", "Our DFT code, HSE06 single point with band energies (8 atoms, 72 k-points, bands at 2 k-points): 24 s on 16 vCPUs (AMD EPYC).", "Our DFT code, r²SCAN single point with band energies (8 atoms, 200 k-points, bands at 4 k-points): 11 s on 4 vCPUs (AMD EPYC).", "Our DFT code, r²SCAN DFPT Γ-point phonons, permittivity and Born charges with their ground state (8 atoms, 128 k-points, further k-points of its own for the field's response): 18 s on 16 vCPUs (AMD EPYC).", "Our DFT code, r²SCAN DFPT Γ-point phonons with their ground state (8 atoms, 512 k-points): 22 s on 16 vCPUs (AMD EPYC).", "pydefect, finite-size charge corrections, 62 runs: 2 to 5 s each on 4 vCPUs, summing to 3.0 min.", "Its runs, timed or not, include those on the perfect crystal, and the semilocal search for the defect's structures."]}}